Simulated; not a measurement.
{"formula": "YZr4N4", "space_group": "I4/m", "property": "surface energy and work function", "of": {"face": "(1 1 0)", "terminations": ["Y, with ZrN at 1.08 Å beneath it as cut", "ZrN, with N at 1.07 Å beneath it as cut"]}, "method": {"name": "r²SCAN on a slab", "program": "dft", "known_error": "In our r²SCAN tests, work functions were 0.2 eV too low on average and up to 0.7 (37 faces of 16 crystals), and five elements' mean surface energies within 21% of measurement; compounds' are untested."}, "notes": ["The surface stress is rough: in our test on one face of a metal, it went from 0.8 to 1.9 N/m with the mesh and the thickness.", "The cut breaks 25.0 Y–Zr (3.20 to 3.38 Å), 16.7 Zr–Zr (3.23 to 3.51 Å), 8.3 Y–N (2.41 Å) and 8.3 Zr–N (2.32 Å) bonds per nm², for the two new faces together.", "The slab's two sides differ, so its energy and stress are their means, and any pair of numbers is in the order of the terminations.", "The slab is bare and stoichiometric. A learned potential (PET-OMat) chose its cut and starting positions, from which r²SCAN relaxed it, with its middle held. A reconstruction may have been missed, and no other thickness was tried."], "structure": {"cell": {"a": 7.426, "c": 4.574}, "sites": [["Y", "2a", 0, 0, 0], ["Zr", "8h", 0.1847, 0.3888, 0], ["N", "8h", 0.1014, 0.6922, 0]], "relaxed_in": "r²SCAN", "starting_structure": "a calculated one from the Alexandria database", "slab": {"atoms": 27, "thickness_A": 15.8, "surface_cell": {"a": 4.57, "b": 5.73, "gamma": 66.5}}}, "values": {"mean_surface_energy_J_per_m2": 1.82, "work_function_eV": [2.67, 2.14], "mean_tensile_surface_stress_averaged_over_directions_N_per_m": 2.2, "outer_atoms_move_out_from_slab_middle_A": [{"Y": 0.05}, {"N": -0.02, "Zr": -0.14}]}, "ground_state": {"method": "r²SCAN", "program": "dft", "energy_above_hull_meV_per_atom": 37, "magnetic_order": "none"}, "notes_on_the_results": {"notes": ["Another cut of this face gives 1.91 J/m²."]}, "run_times": {"this_property": ["The learned potential PET-OMat, first guess at the structure, which DFT may not use (9 atoms): 7 s on 4 vCPUs (Intel Xeon).", "The learned potential PET-OMat, screening and relaxations of candidate slabs, 3 runs (at most 112 atoms): from 49 s (1 face) to 2.2 min (14 faces) on 16 vCPUs, summing to 3.9 min.", "r²SCAN relaxation in a fixed cell (45 atoms, 32 k-points, cell with vacuum, 7 steps): 67 s on 16 vCPUs (AMD EPYC).", "r²SCAN single point (45 atoms, 60 k-points, cell with vacuum): 70 s on 16 vCPUs (AMD EPYC).", "r²SCAN single point, 3 runs: from 1.9 min (18 atoms, 936 k-points) to 3.1 min (9 atoms, 1,680 k-points) on 4 vCPUs, summing to 7.5 min.", "r²SCAN relaxation in a fixed cell, 4 runs (cell with vacuum): from 40 s (27 atoms, 40 k-points, 6 steps) to 85 s (54 atoms, 24 k-points, 7 steps) on 16 vCPUs (AMD EPYC), summing to 4.0 min.", "r²SCAN single point, 4 runs (cell with vacuum): from 49 s (27 atoms, 144 k-points) to 67 s (54 atoms, 72 k-points) on 16 vCPUs (AMD EPYC), summing to 3.9 min.", "r²SCAN single point, 2 runs (9 atoms): 2.0 min (1,872 k-points) and 2.4 min (1,728 k-points) on 4 vCPUs (Intel Xeon).", "Together these used 4.5 vCPU-hours.", "These runs were for 5 cuts of its faces together."]}}